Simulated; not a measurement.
{"title": "Cl• breaking the Si–Si back bond of (*Si)₂(*SiH)SiCl, on Si(100)-(2×1), with one H on each dimer atom", "sort": "a radical's attack on a back bond", "process": "chemical etching, by neutral molecules or atoms in a vacuum, with no ions, light or solvent", "equation": "(*Si)₂(*SiH)SiCl + Cl(g) → (*Si)(*SiH)SiCl₂ + *Si•", "notation": "A star marks an atom that is bound to the rest of the solid, a dot a dangling bond, and (g) one molecule or atom in the gas.", "surface": "Si(100)-(2×1), with one H on each dimer atom. On the reacting Si atom, Cl took the place of H.", "molecules": ["Cl, chlorine atom"], "series": [{"series": "A radical breaks one of a surface atom's bonds (the etchant: Cl; the surface: Si(100)-(2×1), with one H on each dimer atom; the site: 1; the atom's end groups: Cl; the atom's bonds to the solid: 3; the atom that the radical attacks: the reacting one; the kind of bond: one to the solid)", "what_changes": "the bond", "here": "to *Si (a back bond)"}, {"series": "A radical breaks one of a surface atom's bonds (the etchant: Cl; the atom's end groups: Cl; the atom's bonds to the solid: 3; the atom that the radical attacks: the reacting one; the kind of bond: one to the solid)", "what_changes": "the surface and its site, and where an atom has unlike bonds the one that breaks", "here": "Si(100)-(2×1), with one H on each dimer atom; site 1; (*Si)₂(*SiH)SiCl; bond to *Si (a back bond)"}, {"series": "A radical breaks one of a surface atom's bonds (the etchant: Cl; the surface: Si(100)-(2×1), with one H on each dimer atom; the site: 1; the atom's end groups at first: Cl; the atom that the radical attacks: the reacting one; the kind of bond: one to the solid; the earlier steps' gas: HCl)", "what_changes": "the number of earlier steps on that atom, and where an atom has unlike bonds the one that breaks", "here": "0, (*Si)₂(*SiH)SiCl, bond to *Si (a back bond)"}, {"series": "A radical breaks one of a surface atom's bonds (the etchant: X; the surface: Si(100)-(2×1), with one H on each dimer atom; the site: 1; the bond: to *Si (a back bond); the atom's end groups: X; the atom's bonds to the solid: 3; the atom that the radical attacks: the reacting one)", "what_changes": "the halogen X", "here": "Cl"}], "method": {"slab": "The slab was cut from the bulk crystal, with 7 atomic layers and an H-capped back. The lowest 2 layers and their H are held. For this record DFT relaxed all but the 32 held atoms of the slab's 80 (Si₅₆H₂₃Cl), in a periodic cell of 10.87 by 10.87 Å at 90° (1.18 nm²) that is 25 Å high.", "dft": "Plane-wave PAW DFT, with a cutoff of 510 eV (around which the plane waves fade out), a 2×2 mesh of k-points shifted from Γ by 0.5 and 0.5 of a step, Gaussian smearing of 0.01 eV and a dipole correction. Each gas is one molecule in a box, at the same cutoff. Structures were converged on r²SCAN+rVV10's own forces, to 0.03 eV/Å unless a doubt says otherwise, by our optimiser, in which a learned potential only chooses the next point. Each energy is then a single point with a search for lower electronic states, magnetic ones included. The values in HSE06-D3(BJ), rev-vdW-DF2 and RPBE are such single points on r²SCAN+rVV10's structures, and not those methods' own minima or saddles. RPBE has no dispersion term, so can put a state that dispersion binds, as it does a large adsorbed molecule, far too high.", "search": "Paths were searched with the potential PET-MAD (PET-MAD-S 1.6, learned from r²SCAN without spin), with D3(BJ) added. From 2 choices of reacting atoms it relaxed 100 poses with the bonds half made, tried to climb from 7 of them to saddles, and drove the bonds from 26 other starts, and found 14 paths, repeats included. The lowest paths, if any, were then tried in DFT. A lower path, or another reaction altogether, may exist. Any barrier between the gas and the path's start wasn't searched for in DFT. Beside those counts, a second search from 24 new starts, with another learned potential, offered DFT one further path. Paths that begin after some other reaction were refused. The lowest product was also sought by a second search, from new starts. Products with no other broken bond were also sought from every side of the bond. The searches for paths gave DFT none of this step. In a further try DFT led the etchant to the bond along 5 open lines, which PET-MAD had helped to choose. On a line, one of the etchant's atoms was held near points 0.2 Å apart while the rest relaxed roughly, and was then let go. Saddles were sought freely from the humps of any line that ended as asked. Of 5 starts, 2 gave the step's new bonds with no other change, and 3 took the etchant to another atom or bond. The path that is given came from that try.", "clusters": "A value “on a cluster” is the slab's in HSE06-D3(BJ), plus the named method's less HSE06-D3(BJ)'s on H15Cl2Si9, which is cut from each structure around the reacting atoms, with H on its 12 cut bonds. A gas is its own cluster. Those runs are the DFT code's, all-electron and scalar-relativistic, with the functionals in x2c-TZVPPall with added diffuse functions, and with no counterpoise correction. CCSD(T) is on restricted Hartree–Fock orbitals, with a frozen core and frozen natural orbitals, in x2c-TZVPPall, and MP2 adds the step to x2c-QZVPPall with diffuse functions, without extrapolating. Whatever the cluster leaves out, such as most of a molecule's binding by dispersion, stays the hybrid's. As a test of the cut, the change from r²SCAN+rVV10 to HSE06-D3(BJ) in the reaction energy differs by 0.05 eV between cluster and slab, or 3% of that value.", "zero_point_terms": "They are harmonic, from the vibrations of 13 atoms at and around the reacting bonds, with all the others held.", "warnings": "The optimiser's points go through the program's interface for dynamics, which can warn of a trajectory's energy whenever the search jumps to an unrelated structure. A real change of electronic state at a given structure shows against its single point, and is then listed as a doubt."}, "known_errors": ["For five abstractions of H from silanes and germane by H or Br atoms in the gas, whose measured activation energies are 0.03 to 0.22 eV, r²SCAN+rVV10 and HSE06-D3(BJ) gave no barrier, and CCSD(T) on r²SCAN+rVV10's paths was 67% too low, so all missed our mark. The highest step of one atom's removal didn't predict the measured activation energies of eight whole etches of Si and SiO₂, and missed our mark. Three of those, all by halogens or their atoms, had a stage for which no path to a stable product was found, and the other five were off by 0.8 eV on average (about 80%).", "In a random 44 steps with a whole barrier, a harder search from another seed moved that by a mean 0.04 eV (3%), and lowered no highest saddle by over 0.05 eV, but in two it found only a barrier 0.3 or 0.5 eV (5 or 48%) higher. Of eight with a partial or stray path, it lowered one by 1.05 eV (75% of those barriers' mean). Of 11 with no barrier, it gave a saddle in one. ", "Energies are electronic ones, extrapolated to no smearing, with no zero-point, thermal or entropy terms and no spin–orbit coupling. They hold for this slab and coverage, and the slab's size wasn't varied for this case."], "doubts": ["Semilocal DFT spreads an unpaired electron too widely, which usually lowers a radical's barriers, and can remove them.", "Spin–orbit coupling is left out. It lowers a free halogen atom more than a bound one, so energies from the gas are too low, slightly for Cl and most for I.", "This is the flat monohydride, whereas a wafer that was last cleaned in HF is rougher and richer in H."], "reacting_bonds": {"mechanism_searched": "The radical binds to the reacting Si atom, and the bond parts. An attack on the bond's other atom is another step.", "site_and_mechanism": "directly", "bonds_to_form": ["Si49–Cl81"], "bonds_to_break": ["Si49–Si48"]}, "outcome": "No barrier was found along this path. DFT followed it to the reacted state. It starts 0.34 eV below the reactants apart, with the gas's nearest atom 3.6 Å from one of the surface's. The etchant was led in along one line, and was let go 2.2 Å from the atom at which it was aimed. From any point to a later one the energy rose by no more than 0.01 eV. A free etchant may well be drawn to another atom first.", "values": [{"quantity": "barrier from the path's start to its end"}, {"quantity": "reaction energy", "definition": "The energy of the path's end less that of the reactants apart. It's negative where the step releases energy. The product is the minimum in which this path ends, and may not be the lowest.", "eV": {"r²SCAN+rVV10": -1.64, "CCSD(T) on a cluster": -1.4, "HSE06-D3(BJ)": -1.61, "rev-vdW-DF2": -1.65, "RPBE": -1.14, "ωB97M-V on a cluster": -1.57}, "agreement": "The slab's 3 methods with dispersion agree on the sign, and span 0.04 eV, or 2% of r²SCAN+rVV10's value. RPBE, without dispersion, has the same sign as r²SCAN+rVV10.", "zero_point_term_to_add_eV": {"r²SCAN+rVV10": 0.02}}], "notes": ["A separate search over sites and conformers found no product of this equation alone that lies more than 0.05 eV below this path's."], "states": {"about": "All of these are r²SCAN+rVV10's, unless a key names another method. An atom's number is its place in the cell, and a bonded neighbour is any atom within about 1.3 times the sum of the covalent radii, which at a saddle can be a mere contact. Energies count from the surface before the step, with any arriving gas far away. Stiff vibrations are the harmonic ones above 1300 cm⁻¹, of the atoms around the reacting bonds alone. Bader's charges are left out where their basins were doubtful, and on a slab with covalent bonds between like atoms, where their signs can mislead. Löwdin's are on another scale, and are too positive by the electrons that their orbitals miss, as their mean shows. Atoms' moments are Hirshfeld's. A slab's gap and edges are those of the whole thin slab at its k-points, surface states and underside included, so they aren't the material's own. Those points omit Γ, so they can overstate even the slab's gap, and serve only to compare states. The dipole is the whole cell's, and is positive where its positive end is on top.", "in_order": [{"state": "the surface before the step", "is": "a minimum", "lengths_Å": {"Si49–Si48": 2.35}, "stiff_vibrations_per_cm": [2164, 2167], "bonded_neighbours_Å": {"Si48": "Si36 2.35, Si49 2.35, Si56 2.36, Si33 2.38", "Si49": "Cl80 2.08, Si48 2.35, Si41 2.35, Si52 2.41"}, "loewdin_charges_e": {"Si48": 0.0, "Si49": 0.37, "mean of all atoms": 0.04}, "gap_eV": {"r²SCAN+rVV10": 1.67, "HSE06-D3(BJ)": 2.1}, "band_edges_from_the_vacuum_eV": {"r²SCAN+rVV10": {"highest_filled": -5.45, "lowest_empty": -3.78}, "HSE06-D3(BJ)": {"highest_filled": -5.71, "lowest_empty": -3.61}}, "dipole_e_Å": -0.1}, {"state": "the arriving gas", "is": "an atom of Cl", "bonded_neighbours_Å": {"Cl81": "none"}, "loewdin_charges_e": {"Cl81": 0.01, "mean of all atoms": 0.01}, "moments_muB": {"molecule": 1.0, "Cl81": 1.0}}, {"state": "the path's start", "is": "no minimum, but the outer end of the line along which the etchant was led", "energy_eV": -0.34, "lengths_Å": {"Si49–Cl81": 5.43, "Si49–Si48": 2.36}}, {"state": "the path's end", "is": "a minimum", "energy_eV": -1.64, "lengths_Å": {"Si49–Cl81": 2.1, "Si49–Si48": 3.19}, "stiff_vibrations_per_cm": [2172, 2179], "bonded_neighbours_Å": {"Si48": "Si36 2.32, Si56 2.34, Si33 2.35", "Si49": "Cl81 2.10, Cl80 2.11, Si41 2.39, Si52 2.41", "Cl81": "Si49 2.10"}, "loewdin_charges_e": {"Si48": 0.02, "Si49": 0.6, "Cl81": -0.21, "mean of all atoms": 0.04}, "moments_muB": {"cell": 1.0, "Si48": 0.44}, "gap_eV": {"r²SCAN+rVV10": 0.79, "HSE06-D3(BJ)": 1.1}, "dipole_e_Å": -0.18}]}, "structures": {"about": "Positions in Å of the reacting groups and the atoms that hold them, with the vacuum along +z. The minima and saddles are r²SCAN+rVV10's. The slab is periodic in its plane, so two bonded atoms may be printed a cell apart.", "the path's start": "Si33 -0.01 5.44 12.49; Si36 2.72 2.71 12.23; Si41 4.16 6.74 13.71; Si48 1.42 3.99 13.71; Si49 3.23 4.93 14.90; Si52 4.93 3.22 14.95; Si56 0.51 2.21 14.97; Cl80 2.65 5.49 16.81; Cl81 -0.09 5.50 19.16", "the path's end": "Si33 -0.02 5.45 12.46; Si36 2.74 2.72 12.20; Si41 4.18 6.73 13.80; Si48 1.38 3.95 13.61; Si49 3.69 5.10 15.48; Si52 4.96 3.11 15.00; Si56 0.51 2.21 14.93; Cl80 4.87 5.57 17.17; Cl81 1.81 5.32 16.39"}, "run_times": ["r²SCAN+rVV10 relaxation, with the learned potential PET-MAD choosing the steps, 14 runs (80 to 81 atoms): 30 to 1,064 s each on 16 vCPUs (AMD EPYC, AMD EPYC 9755, AMD EPYC 9R45, Intel Xeon).", "r²SCAN+rVV10 single point, with a search for lower electronic states, 19 runs (80 to 81 atoms): 60 to 697 s each on 16 vCPUs (AMD EPYC, AMD EPYC 9755, Intel Xeon, Intel Xeon 6975P-C, Intel Xeon Platinum 8488C).", "search for the step's paths with the learned potential PET-MAD and D3(BJ), 2 runs (81 atoms): 310 to 1,702 s each on 16 vCPUs (AMD EPYC).", "starts for a second search with the learned potential PET-MAD and D3(BJ), 2 runs (81 atoms): 68 to 142 s each on 8 vCPUs (AMD EPYC, Intel Xeon).", "searches for saddles and their ends with a learned potential, and not DFT, 2 runs (81 atoms): 68 to 74 s each on one shared H100.", "single points on a second search's paths with the learned potential PET-MAD and D3(BJ), 2 runs (81 atoms): 28 to 45 s each on 4 vCPUs (AMD EPYC).", "r²SCAN+rVV10 relaxation of a molecule in the DFT code, with the learned potential PET-MAD choosing the steps (1 atoms): 75 s on 8 vCPUs (AMD EPYC).", "r²SCAN+rVV10 single point of a molecule in the DFT code, with a search for lower electronic states (1 atoms): 127 s on 8 vCPUs (AMD EPYC).", "r²SCAN+rVV10 search for saddles and their ends in the DFT code, with the learned potential PET-MAD choosing the steps, 2 runs (81 atoms): 3,232 to 13,056 s each on 16 vCPUs (Intel Xeon).", "search for the lowest product with the learned potential PET-MAD and D3(BJ) (81 atoms): 154 s on 16 vCPUs (AMD EPYC).", "rev-vdW-DF2 single point of a molecule in the DFT code, with a search for lower electronic states (1 atoms): 102 s on 8 vCPUs (AMD EPYC).", "RPBE single point of a molecule in the DFT code, with a search for lower electronic states (1 atoms): 35 s on 8 vCPUs (AMD EPYC).", "HSE06-D3(BJ) single point of a molecule in the DFT code, with a search for lower electronic states (1 atoms): 33 s on 8 vCPUs (AMD EPYC).", "rev-vdW-DF2 single point, with a search for lower electronic states, 2 runs (80 to 81 atoms): 42 to 307 s each on 16 vCPUs (AMD EPYC, Intel Xeon).", "RPBE single point, with a search for lower electronic states, 2 runs (80 to 81 atoms): 39 to 89 s each on 16 vCPUs (AMD EPYC, Intel Xeon).", "HSE06-D3(BJ) single point, with a search for lower electronic states (80 atoms): 13 s on one H200.", "rev-vdW-DF2 single points on 3 structures in the DFT code, with a search for lower electronic states (81 atoms): 275 s on 16 vCPUs (Intel Xeon).", "RPBE single points on 3 structures in the DFT code, with a search for lower electronic states (81 atoms): 196 s on 16 vCPUs (AMD EPYC).", "HSE06-D3(BJ) single points on 3 structures in the DFT code, with a search for lower electronic states (81 atoms): 50 s on one H100.", "r²SCAN+rVV10 force constants by finite differences in the DFT code, 6 runs (80 to 81 atoms): 452 to 1,631 s each on 16 vCPUs (AMD EPYC 9755, Intel Xeon 6975P-C).", "r²SCAN+rVV10 force constants by finite differences in the DFT code (1 atoms): 80 s on 8 vCPUs (AMD EPYC).", "search for open lines to the bond with the learned potential PET-MAD and D3(BJ) (81 atoms): 876 s on 16 vCPUs (AMD EPYC).", "r²SCAN+rVV10 search for a direct attack in the DFT code, with the learned potential PET-MAD choosing the steps, 5 runs (81 atoms): 595 to 8,444 s each on 16 vCPUs (AMD EPYC, Intel Xeon).", "first guesses at the step's saddles with the learned potential PET-MAD and D3(BJ) (81 atoms): 131 s on 16 vCPUs (AMD EPYC).", "relaxations with a learned potential, and not DFT (81 atoms): 12 s on one shared H100.", "checks of the proposed structures with the learned potential PET-MAD and D3(BJ) (81 atoms): 24 s on 8 vCPUs (AMD EPYC).", "search for an intact product with the learned potential PET-MAD and D3(BJ) (81 atoms): 270 s on 16 vCPUs (AMD EPYC).", "HSE06-D3(BJ) single point, with a search for lower electronic states (81 atoms): 14 s on one H100.", "single points of a molecule or a capped cluster in HSE06-D3(BJ), ωB97M-V, r²SCAN+rVV10, in a triple-zeta basis, in the DFT code, 3 runs (1 to 26 atoms): 4 to 103 s each on 8 vCPUs (AMD EPYC, AMD EPYC 9755, Intel Xeon).", "CCSD(T) of a molecule or a capped cluster in a triple-zeta basis, with MP2 in a quadruple-zeta one, in the DFT code, 2 runs (25 to 26 atoms): 346 to 2,194 s each on 32 vCPUs (Intel Xeon).", "CCSD(T) of a molecule or a capped cluster in a triple-zeta basis, with MP2 in a quadruple-zeta one, in the DFT code (1 atoms): 3 s on 8 vCPUs (AMD EPYC)."]}